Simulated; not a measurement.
{"formula": "Ag2BeGeO4", "space_group": "I-4", "property": "Seebeck coefficient against doping and temperature", "of": {"carriers": "electrons"}, "method": {"name": "Boltzmann equation at a constant relaxation time, on HSE06's bands with spin–orbit coupling, as our own script fitted them to its levels and r²SCAN's", "program": "The DFT code and BoltzTraP2 26.3.1"}, "notes": ["BoltzTraP2 interpolated the bands from 231 k-points that symmetry leaves distinct, and misses further points near the edges by about 1 meV.", "Each mass is that of one parabolic band with as many electrons and the same conductivity or Seebeck coefficient.", "The values without an axis are for grains of all orientations side by side.", "While one sign of carrier conducts, the coefficient depends on how the relaxation time changes with energy, and not on its length. The second set of values has scattering in proportion to the density of states, which in doped crystals missed measurements by more, nearly always falling short, and sometimes had the wrong sign.", "The highest power factor is sought among the dopings of 10¹⁷ to 10²¹ per cm³ that give the coefficient the carriers' own sign, and leave the Fermi level within 0.5 eV of the gap.", "Doping only moves the Fermi level in the static crystal's bands, which is crude at 10²¹ per cm³. Phonon drag and polarons are left out, and whether the crystal can be so doped or so heated isn't calculated.", "The remaining notes are on the crystal's structure and ground state.", "r²SCAN puts Cu's and Ag's filled d levels too high, so such a compound's gap is typically 0.8 to 1.5 eV too narrow, and can close."], "caution": "Some of these results are doubtful; see the notes after them.", "structure": {"cell": {"a": 4.955, "c": 7.67}, "sites": [["Ag", "2a", 0, 0, 0], ["Ag", "2c", 0, 0.5, 0.25], ["Be", "2b", 0, 0, 0.5], ["Ge", "2d", 0, 0.5, 0.75], ["O", "8g", 0.134, 0.2408, 0.6194]], "relaxed_in": "r²SCAN", "starting_structure": "a calculated one from the Alexandria database"}, "values": {"net_doping_per_cm3": [1e+18, 1e+19, 1e+20, 1e+21], "seebeck_coefficient_microvolt_per_K": {"300 K": [-358, -173, -49, null], "600 K": [-449, -255, -94, null], "900 K": [-502, -307, -132, null]}, "seebeck_coefficient_with_scattering_by_density_of_states_microvolt_per_K": {"300 K": [-308, -132, -29, null], "600 K": [-399, -208, -61, null], "900 K": [-451, -257, -90, null]}, "seebeck_coefficient_by_axis_microvolt_per_K": {"a": {"300 K": [-358, -173, -49, null], "600 K": [-449, -255, -94, null], "900 K": [-503, -307, -132, null]}, "c": {"300 K": [-358, -172, -49, null], "600 K": [-448, -255, -94, null], "900 K": [-502, -306, -131, null]}}, "conductivity_over_relaxation_time_1e18_per_ohm_m_s": {"300 K": [0.079, 0.78, 7.3, null], "600 K": [0.077, 0.76, 7.2, null], "900 K": [0.074, 0.74, 7.1, null]}, "conductivity_over_relaxation_time_by_axis_1e18_per_ohm_m_s": {"a": {"300 K": [0.081, 0.8, 7.5, null], "600 K": [0.079, 0.78, 7.4, null], "900 K": [0.076, 0.76, 7.3, null]}, "c": {"300 K": [0.075, 0.74, 6.9, null], "600 K": [0.072, 0.72, 6.8, null], "900 K": [0.07, 0.7, 6.6, null]}}, "fermi_level_above_the_conduction_band_bottom_eV": {"300 K": [-0.04, 0.03, 0.21, null], "600 K": [-0.14, -0.01, 0.2, null], "900 K": [-0.26, -0.07, 0.18, null]}, "conductivity_mass_in_electron_masses": {"300 K": [0.36, 0.36, 0.38, null], "600 K": [0.37, 0.37, 0.39, null], "900 K": [0.38, 0.38, 0.4, null]}, "seebeck_mass_in_electron_masses": {"300 K": [0.35, 0.35, 0.36, null], "600 K": [0.35, 0.35, 0.36, null], "900 K": [0.36, 0.36, 0.37, null]}, "highest_power_factor_over_relaxation_time_1e10_W_per_m_K2_s": {"300 K": 2.4, "600 K": 6.8, "900 K": 12}, "doping_at_that_power_factor_per_cm3": {"300 K": 2e+19, "600 K": 5e+19, "900 K": 1e+20}, "seebeck_coefficient_at_that_power_factor_microvolt_per_K": {"300 K": -131, "600 K": -135, "900 K": -134}, "gap_of_these_bands_eV": 2.16}, "ground_state": {"method": "r²SCAN", "program": "dft", "energy_above_hull_meV_per_atom": 19, "magnetic_order": "none"}, "notes_on_the_results": {"notes": ["The bands are r²SCAN's, corrected by a fit to HSE06's own levels at 50 k-points. Near the edges the fit misses a point that is left out of it by about 2 meV, on average.", "The bands have a gap of 2.16 eV, against a gap of 1.00 eV in r²SCAN with spin–orbit coupling.", "Within 0.3 eV of their bottom, the conduction bands have minima at Γ (one valley).", "A null Seebeck coefficient at one doping is where the Fermi level would lie over 0.5 eV beyond the gap, which wasn't calculated."], "on_the_method": {"known_error": "In our only tests with gaps over 1 eV in r²SCAN, on three oxides and TiCoSb, whose gaps reach 2.2 eV, it fell short of all 14 measured coefficients, typically by a third."}}, "run_times": {"this_property": ["r²SCAN+SOC single point with band energies, 2 runs (8 atoms, 5×5×5 k-mesh): 15 s (bands at 67 k-points) and 18 s (bands at 173 k-points) on 16 vCPUs (AMD EPYC).", "r²SCAN+SOC single point with band energies, 3 runs (8 atoms, 5×5×5 k-mesh): from 17 s (bands at 14 k-points) to 24 s (bands at 21 k-points) on 4 vCPUs (AMD EPYC), summing to 59 s.", "Gaussian-process model of a hybrid's correction to the bands, 3 runs: 1 to 2 s each on 4 vCPUs (AMD EPYC), summing to 5 s.", "HSE06+SOC single point with band energies, 2 runs (8 atoms, 4×4×4 k-mesh, light settings): 1.7 min (bands at 20 k-points) and 1.9 min (bands at 16 k-points) on 16 vCPUs (AMD EPYC).", "BoltzTraP2, band interpolation and Boltzmann transport (8 atoms, 12 bands, 231 irreducible k-points): 8 s on 4 vCPUs (AMD EPYC).", "BoltzTraP2, band interpolation and search for valleys (8 atoms, 12 bands, 231 irreducible k-points): 3 s on 4 vCPUs (AMD EPYC).", "Together these used 72 vCPU-minutes."]}}